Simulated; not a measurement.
{"material": "PdGa on c-BN(110)", "family": "contacts to nitride semiconductors", "design": {"semiconductor": "c-BN", "face": "(110)", "contact": "PdGa"}, "name": "PdGa on c-BN(110)", "semiconductor": "c-BN", "semiconductor_face": "(110)", "contact": "PdGa", "contact_structure": "relaxed from COD 8103055", "contact_space_group": "P2_13", "spin": "none, so any magnetic order is left out", "terminating_element": null, "segregated_element": null, "method": "Periodic cells of alternating semiconductor and contact, each with two interfaces and its own orientation of the contact, which takes the strain. The learned potential PET-MAD chose each cell's endings and arrangement. Our DFT code then relaxed all but the semiconductor's middle in r²SCAN (PAW, 480 eV). A barrier joins r²SCAN's Fermi level to the bulk's HSE06 band edges through the electrostatic potential in that middle, with spin–orbit coupling in the valence edge. It and the interface energy are means of the cell's two interfaces. The interface energy is against the bulk semiconductor and the strained contact, whose strain energy is the learned potential's, at the chemical potentials given, which are in the middle of any range that is left free, and against the pure element for any added atoms. That with no reservoir has each cell at the potentials that favour it least, of those that the two crystals allow. A relaxation has settled once its forces are under 0.12 eV/Å and the next step promises under 0.03 eV, or once they are under 0.35 eV/Å and two steps have gained under 0.03 eV.", "check_against_measurements": {"summary": "This method failed its comparison with measurements on such contacts. Against published electron barriers of 13 contacts on GaN and AlN, it was 1.16 eV off (root mean square), though studies of n-type and p-type layers differ by more than that among themselves. Within one study, the difference between two contacts was 1.00 eV off, which is worse than the 0.42 eV of predicting none. AlGaN₂, BN, most compounds and interface energies are unchecked. That comparison came before the search was made to favour stoichiometric faces, and a rerun of most of its cases was still worse than predicting none. The calculated gaps of GaN and AlN are 3.15 and 5.61 eV, against a measured 3.43 (Liu et al., MRS Proceedings) and 6.02 (Physical Review B 82, 075208, 2010). So these values are this method's, and aren't known to be a real contact's.", "properties": {}}, "notes": ["with one cell, the barrier is that of the arrangement found, and another search could give a different one", "every interface is clean and at 0 K; the search lets the outer 3 to 4 Å of each crystal mix, which for a reactive metal can take up most or all of the contact, as that may be only 11 Å thick", "the search is short and can miss the lowest arrangement, and the barriers have no image lowering or band bending", "the k-mesh is shifted to leave out the zone's centre, so states at a band's very edge aren't sampled; a negative barrier means that the Fermi level lies in the band, and its size is rough", "VASP supplied the band edges' small steps from the k-mesh to the true extrema, and the spin–orbit shift", "in choosing the cells, any more or less N than a stoichiometric face has was priced at whichever end of the semiconductor's range of chemical potentials favours it least"], "electron_barrier_eV": 2.1, "hole_barrier_eV": 3.68, "hse06_band_gap_eV": 5.78, "interface_energy_J_per_m2": 3.89, "interface_energy_with_no_reservoir_J_per_m2": 4.18, "values_are": "means over the cells", "cells_without_a_result": 0, "barrier_standard_error_eV": 0.27, "barrier_standard_error_is": "from the 0.27 eV by which such a contact's cells usually scatter", "chemical_potentials_against_the_elements_eV": {"B": -1.32, "N": -1.32, "Pd": -0.66, "Ga": -0.66}, "cells": [{"contact_face": "(110)", "contact_strains_percent": [4.2, 4.2], "area_angstrom2": 36.9, "formula": "B64Ga14N64Pd16", "electron_barrier_eV": 2.1, "hole_barrier_eV": 3.68, "interface_energy_J_per_m2": 3.89, "k_mesh": [6, 4, 1], "largest_force_eV_per_angstrom": 0.218, "relaxation_settled": true, "thickest_mixed_layer_angstrom": 0.0, "contact_atoms": 30, "contact_atoms_over_3.6_angstrom_from_the_semiconductors": 20, "structure_from_the_learned_potential": {"lattice_angstrom": [[5.11, 0.0, 0.0], [0.0, 7.227, 0.0], [1.377, 2.749, 34.156]], "species": ["Ga", "Ga", "Pd", "Ga", "Pd", "Pd", "Ga", "Pd", "N", "N", "N", "N", "B", "B", "B", "B", "N", "N", "B", "N", "B", "B", "B", "N", "N", "N", "N", "N", "B", "B", "B", "B", "B", "B", "N", "B", "N", "N", "N", "B", "N", "N", "B", "B", "N", "N", "B", "B", "N", "N", "N", "N", "B", "B", "B", "B", "N", "N", "N", "N", "B", "B", "B", "B", "N", "N", "N", "N", "B", "B", "B", "B", "N", "N", "N", "N", "B", "B", "B", "B", "N", "N", "N", "N", "B", "B", "B", "B", "N", "N", "N", "N", "B", "B", "B", "B", "N", "B", "B", "B", "B", "N", "N", "N", "N", "B", "B", "N", "N", "N", "B", "B", "B", "B", "B", "B", "N", "N", "N", "N", "B", "N", "B", "B", "N", "B", "N", "N", "B", "B", "B", "B", "N", "N", "N", "N", "Ga", "Pd", "Pd", "Pd", "Ga", "Pd", "Ga", "Ga", "Pd", "Ga", "Pd", "Pd", "Ga", "Pd", "Ga", "Ga", "Pd", "Ga", "Pd", "Pd", "Ga", "Pd"], "cartesian_positions_angstrom": [[1.608, 7.136, -13.94], [4.317, 5.281, -13.487], [1.589, 4.528, -12.876], [0.151, 2.299, -12.727], [2.648, 1.686, -12.233], [0.11, 7.1, -11.879], [2.682, 6.5, -11.574], [3.949, 4.175, -11.278], [2.559, 2.639, -9.583], [0.022, 6.256, -9.576], [5.091, 2.649, -9.581], [2.565, 6.226, -9.551], [3.868, 5.459, -9.469], [1.272, 1.98, -9.383], [3.824, 1.961, -9.35], [1.273, 5.564, -9.328], [1.279, 0.883, -8.339], [3.832, 0.865, -8.338], [5.113, -0.005, -8.318], [1.278, 4.47, -8.324], [2.558, -0.006, -8.31], [2.563, 3.597, -8.303], [5.107, 3.589, -8.297], [3.839, 4.472, -8.304], [5.112, 6.317, -7.033], [2.555, 6.316, -7.03], [2.555, 2.706, -7.021], [5.114, 2.704, -7.015], [3.835, 5.413, -6.997], [1.281, 1.806, -6.986], [3.834, 1.807, -6.984], [1.278, 5.423, -6.985], [2.558, -0.007, -5.736], [5.112, -0.009, -5.739], [1.278, 4.515, -5.742], [5.109, 3.616, -5.731], [1.278, 0.891, -5.747], [3.835, 0.891, -5.746], [3.829, 4.509, -5.743], [2.555, 3.614, -5.733], [2.555, 6.314, -4.472], [5.112, 2.707, -4.473], [1.278, 5.422, -4.455], [1.28, 1.805, -4.462], [-0.002, 6.314, -4.474], [2.556, 2.705, -4.474], [3.832, 5.417, -4.464], [3.836, 1.807, -4.463], [3.832, 4.517, -3.194], [3.832, 0.903, -3.194], [1.278, 4.517, -3.194], [1.278, 0.903, -3.194], [0.0, 0.0, -3.194], [0.0, 3.613, -3.194], [2.555, 0.0, -3.194], [2.555, 3.613, -3.194], [0.0, 6.323, -1.916], [0.0, 2.71, -1.916], [2.555, 6.323, -1.916], [2.555, 2.71, -1.916], [1.278, 1.807, -1.916], [1.278, 5.42, -1.916], [3.832, 1.807, -1.916], [3.832, 5.42, -1.916], [1.278, 0.903, -0.639], [1.278, 4.517, -0.639], [3.832, 0.903, -0.639], [3.832, 4.517, -0.639], [2.555, 3.613, -0.639], [2.555, 7.227, -0.639], [5.11, 3.613, -0.639], [5.11, 7.227, -0.639], [2.555, 2.71, 0.639], [2.555, 6.323, 0.639], [0.0, 2.71, 0.639], [0.0, 6.323, 0.639], [3.832, 5.42, 0.639], [3.832, 1.807, 0.639], [1.278, 5.42, 0.639], [1.278, 1.807, 0.639], [3.832, 4.517, 1.916], [3.832, 0.903, 1.916], [1.278, 4.517, 1.916], [1.278, 0.903, 1.916], [0.0, 0.0, 1.916], [0.0, 3.613, 1.916], [2.555, 0.0, 1.916], [2.555, 3.613, 1.916], [0.0, 6.323, 3.194], [0.0, 2.71, 3.194], [2.555, 6.323, 3.194], [2.555, 2.71, 3.194], [1.278, 1.807, 3.194], [1.278, 5.42, 3.194], [3.832, 1.807, 3.194], [3.832, 5.42, 3.194], [1.278, 4.511, 4.473], [5.109, 3.615, 4.463], [2.558, 3.615, 4.46], [2.558, 0.003, 4.464], [5.108, -0.002, 4.46], [1.274, 0.896, 4.475], [3.835, 0.898, 4.471], [3.832, 4.51, 4.468], [5.107, 2.703, 5.748], [1.28, 1.808, 5.733], [1.277, 5.414, 5.737], [2.557, 6.313, 5.744], [2.557, 2.707, 5.744], [5.11, 6.319, 5.745], [3.831, 1.801, 5.737], [3.837, 5.409, 5.736], [5.108, -0.004, 6.988], [2.554, -0.002, 6.984], [5.113, 3.615, 6.99], [2.56, 3.6, 7.003], [1.284, 4.505, 7.017], [1.273, 0.895, 7.022], [3.832, 4.504, 7.026], [3.832, 0.891, 7.029], [1.282, 1.802, 8.294], [5.114, 6.286, 8.32], [1.278, 5.398, 8.314], [3.828, 5.409, 8.314], [2.555, 6.284, 8.319], [3.834, 1.796, 8.318], [2.554, 2.659, 8.34], [5.11, 2.669, 8.344], [2.58, 0.122, 9.339], [5.117, 0.119, 9.354], [5.102, 3.793, 9.357], [2.533, 3.74, 9.421], [1.256, 4.468, 9.547], [3.822, 4.453, 9.544], [1.296, 0.795, 9.597], [3.849, 0.777, 9.604], [1.472, 1.668, 11.548], [3.04, 3.723, 11.601], [4.025, 0.964, 11.993], [1.483, 6.409, 12.406], [4.086, 5.738, 12.798], [0.441, 3.493, 13.057], [3.169, 2.644, 13.767], [0.487, 0.917, 14.031], [3.037, 0.143, 14.664], [1.488, 5.167, 14.669], [4.066, 4.537, 15.321], [1.488, 2.684, 15.674], [4.04, 2.045, 16.332], [0.454, 7.054, 16.316], [3.1, 6.288, 16.955], [0.532, 4.524, 17.344], [3.006, 3.764, 17.968], [1.471, 1.521, 18.013], [4.069, 0.884, 18.672], [1.514, 6.275, 18.96], [4.046, 5.629, 19.63], [0.445, 3.406, 19.63]]}, "structure_relaxed_in_r2scan": {"lattice_angstrom": [[5.11, 0.0, 0.0], [0.0, 7.227, 0.0], [1.623, 2.628, 34.082]], "species": ["Ga", "Ga", "Pd", "Ga", "Pd", "Pd", "Ga", "Pd", "N", "N", "N", "N", "B", "B", "B", "B", "N", "N", "B", "N", "B", "B", "B", "N", "N", "N", "N", "N", "B", "B", "B", "B", "B", "B", "N", "B", "N", "N", "N", "B", "N", "N", "B", "B", "N", "N", "B", "B", "N", "N", "N", "N", "B", "B", "B", "B", "N", "N", "N", "N", "B", "B", "B", "B", "N", "N", "N", "N", "B", "B", "B", "B", "N", "N", "N", "N", "B", "B", "B", "B", "N", "N", "N", "N", "B", "B", "B", "B", "N", "N", "N", "N", "B", "B", "B", "B", "N", "B", "B", "B", "B", "N", "N", "N", "N", "B", "B", "N", "N", "N", "B", "B", "B", "B", "B", "B", "N", "N", "N", "N", "B", "N", "B", "B", "N", "B", "N", "N", "B", "B", "B", "B", "N", "N", "N", "N", "Ga", "Pd", "Pd", "Pd", "Ga", "Pd", "Ga", "Ga", "Pd", "Ga", "Pd", "Pd", "Ga", "Pd", "Ga", "Ga", "Pd", "Ga", "Pd", "Pd", "Ga", "Pd"], "cartesian_positions_angstrom": [[1.473, 7.188, -13.88], [4.229, 5.449, -13.483], [1.442, 4.629, -12.824], [0.09, 2.36, -12.728], [2.583, 1.794, -12.081], [0.072, 7.224, -11.754], [2.628, 6.602, -11.564], [3.9, 4.26, -11.322], [2.562, 2.669, -9.558], [0.013, 6.286, -9.558], [5.098, 2.685, -9.557], [2.552, 6.254, -9.54], [3.856, 5.458, -9.527], [1.272, 1.978, -9.434], [3.834, 1.962, -9.404], [1.265, 5.58, -9.348], [1.277, 0.899, -8.339], [3.832, 0.883, -8.335], [5.112, 0.009, -8.338], [1.276, 4.5, -8.315], [2.555, 0.01, -8.331], [2.564, 3.625, -8.33], [5.102, 3.616, -8.321], [3.838, 4.5, -8.299], [5.111, 6.327, -7.02], [2.556, 6.327, -7.022], [2.557, 2.711, -7.019], [5.111, 2.708, -7.014], [3.835, 5.421, -7.021], [1.279, 1.814, -7.017], [3.833, 1.811, -7.012], [1.277, 5.43, -7.002], [2.556, -0.001, -5.747], [5.111, -0.003, -5.748], [1.278, 4.514, -5.746], [5.11, 3.609, -5.744], [1.278, 0.9, -5.752], [3.834, 0.901, -5.75], [3.834, 4.514, -5.745], [2.557, 3.611, -5.746], [2.555, 6.323, -4.469], [5.111, 2.708, -4.466], [1.278, 5.42, -4.468], [1.279, 1.805, -4.471], [0.0, 6.322, -4.468], [2.555, 2.708, -4.468], [3.832, 5.419, -4.47], [3.833, 1.806, -4.469], [3.832, 4.517, -3.194], [3.832, 0.903, -3.194], [1.278, 4.517, -3.194], [1.278, 0.903, -3.194], [0.0, 0.0, -3.194], [0.0, 3.613, -3.194], [2.555, 0.0, -3.194], [2.555, 3.613, -3.194], [0.0, 6.323, -1.916], [0.0, 2.71, -1.916], [2.555, 6.323, -1.916], [2.555, 2.71, -1.916], [1.278, 1.807, -1.916], [1.278, 5.42, -1.916], [3.832, 1.807, -1.916], [3.832, 5.42, -1.916], [1.278, 0.903, -0.639], [1.278, 4.517, -0.639], [3.832, 0.903, -0.639], [3.832, 4.517, -0.639], [2.555, 3.613, -0.639], [2.555, 7.227, -0.639], [5.11, 3.613, -0.639], [5.11, 7.227, -0.639], [2.555, 2.71, 0.639], [2.555, 6.323, 0.639], [0.0, 2.71, 0.639], [0.0, 6.323, 0.639], [3.832, 5.42, 0.639], [3.832, 1.807, 0.639], [1.278, 5.42, 0.639], [1.278, 1.807, 0.639], [3.832, 4.517, 1.916], [3.832, 0.903, 1.916], [1.278, 4.517, 1.916], [1.278, 0.903, 1.916], [0.0, 0.0, 1.916], [0.0, 3.613, 1.916], [2.555, 0.0, 1.916], [2.555, 3.613, 1.916], [0.0, 6.323, 3.194], [0.0, 2.71, 3.194], [2.555, 6.323, 3.194], [2.555, 2.71, 3.194], [1.278, 1.807, 3.194], [1.278, 5.42, 3.194], [3.832, 1.807, 3.194], [3.832, 5.42, 3.194], [1.276, 4.518, 4.468], [5.109, 3.615, 4.468], [2.554, 3.615, 4.469], [2.555, 0.002, 4.467], [5.11, 0.003, 4.466], [1.278, 0.906, 4.471], [3.832, 0.905, 4.472], [3.832, 4.517, 4.469], [5.106, 2.717, 5.754], [1.275, 1.817, 5.744], [1.277, 5.421, 5.744], [2.555, 6.328, 5.748], [2.553, 2.716, 5.752], [5.109, 6.329, 5.747], [3.829, 1.815, 5.747], [3.832, 5.422, 5.745], [5.108, 0.014, 7.006], [2.553, 0.014, 7.006], [5.107, 3.629, 7.019], [2.552, 3.621, 7.03], [1.276, 4.523, 7.011], [1.275, 0.914, 7.015], [3.828, 4.524, 7.018], [3.831, 0.913, 7.021], [1.281, 1.824, 8.322], [5.112, 6.316, 8.307], [1.27, 5.418, 8.338], [3.826, 5.433, 8.34], [2.552, 6.309, 8.307], [3.829, 1.824, 8.349], [2.55, 2.689, 8.334], [5.105, 2.692, 8.342], [2.575, 0.127, 9.368], [5.118, 0.136, 9.374], [5.102, 3.811, 9.395], [2.525, 3.745, 9.489], [1.25, 4.502, 9.538], [3.82, 4.488, 9.531], [1.299, 0.842, 9.567], [3.849, 0.809, 9.577], [1.571, 1.648, 11.575], [3.267, 3.602, 11.529], [4.15, 0.882, 11.964], [1.601, 6.374, 12.348], [4.186, 5.688, 12.807], [0.514, 3.465, 13.042], [3.255, 2.605, 13.749], [0.56, 0.871, 14.02], [3.083, 0.083, 14.614], [1.582, 5.127, 14.669], [4.185, 4.487, 15.363], [1.598, 2.669, 15.624], [4.119, 2.01, 16.336], [0.491, 7.011, 16.276], [3.166, 6.269, 16.914], [0.6, 4.458, 17.379], [3.02, 3.701, 17.983], [1.568, 1.463, 17.938], [4.195, 0.804, 18.656], [1.612, 6.236, 18.93], [4.117, 5.568, 19.622], [0.503, 3.377, 19.662]]}}], "notes_on_the_results": {"notes": ["the search could add or remove atoms at the chemical potentials given, as if from a reservoir, and the interface energy includes what that gained; had the two crystals been their only source, with pure elements left over, the same cells would give 4.18 J/m², or less if those elements reacted in turn"]}, "run_times": ["structure search with the learned potential PET-MAD (158 atoms): 978 s on 16 vCPUs (AMD EPYC).", "r²SCAN relaxation in our DFT code (158 atoms): 506 s on 16 vCPUs (Intel Xeon).", "r²SCAN single point in our DFT code (158 atoms): 586 s on 16 vCPUs (Intel Xeon)."]}